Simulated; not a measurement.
{"formula": "Sb2AsS2", "space_group": "C2/m", "property": "point defect", "of": {"defect": "O on S's site", "site": ["S", "4i", 0.3996, 0, 0.0747]}, "method": {"name": "r²SCAN+rVV10 supercell at one k-point, searched from several starting structures in PBEsol, corrected for its size, and set against HSE06's band edges", "program": "VASP 6.6.1, with our DFT code for the band edges and the permittivity, and pydefect 0.10.1 for the correction", "known_error": "This sort of defect wasn't checked systematically, but donors' levels deeper than 0.1 eV were 0.4 eV from measured ones on average, and anion vacancies' 0.6 eV; formation energies were 0.5 eV off for Schottky and Frenkel pairs, nearly all in halides, and a like calculation of neutral oxygen vacancies was 0.8 eV off."}, "notes": ["Charges from +2 to −2 were calculated, in a supercell of 50 atoms whose images lie 10.9 Å apart. There, at one mean-value k-point, away from Γ, VASP relaxed 17 defect structures with PBEsol, and then, with r²SCAN+rVV10, the best at each charge that the defect held. A relaxation stops, often at its first step in the second functional, once it is predicted to gain under 4 meV more in the first or 8 meV in the second, and that gain is counted. One that runs out of steps may have up to 50 meV left. The size correction (after Kumagai and Oba) uses a static permittivity of 15 to over 200 by axis. Of two sites it is on the one that is lowest at a charge of 0, by 0.19 eV in PBEsol. Its other charges were started only there, and on another site its levels may differ.", "O₂ is taken as no richer than at 1000 K and 1 bar, and all else is at 0 K.", "An electron that might trap itself beside it wasn't sought. Only the nearest neighbours are listed, so longer bonds may be left out."], "caution": "Some of these results are doubtful; see the notes after them.", "values": {"host_band_gap_eV": 0.64, "stable_charges": [0], "further_charges_may_be_stable": true, "transition_levels": [], "formation_energy_with_fermi_level_at_valence_band_top_eV": {"0": 0.48}, "formation_energy_with_fermi_level_in_mid_gap_eV": 0.48, "growth_for_these_energies": {"favours_the_defect": "most", "chemical_potentials_from_elements_at_0_K_eV": {"O": -2.4, "S": -0.54}, "in_equilibrium_with": ["elemental As", "solid SbAs from the Materials Project", "solid Sb₂O₃ from the Materials Project"]}}, "structure": {"cell": {"a": 10.886, "b": 3.95, "c": 12.747, "beta": 116.44}, "sites": [["Sb", "4i", 0.0499, 0, 0.3301], ["Sb", "4i", 0.1909, 0, 0.1011], ["As", "4i", 0.3949, 0, 0.5117], ["S", "4i", 0.2037, 0, 0.7369], ["S", "4i", 0.3996, 0, 0.0747]], "relaxed_in": "r²SCAN+rVV10", "starting_structure": "a measured one from the Crystallography Open Database"}, "ground_state": {"method": "r²SCAN+rVV10", "program": "our DFT code", "energy_above_hull_meV_per_atom": 0, "magnetic_order": "none"}, "notes_on_the_results": {"notes": ["Aligned by the mean electrostatic potential, HSE06's valence-band top lies 0.13 eV below r²SCAN+rVV10's, and its conduction-band bottom 0.18 eV above r²SCAN+rVV10's, whose gap is 0.33 eV with the supercell's settings. These values leave out spin–orbit coupling, which narrows the ground state's gap by 0.03 eV. Unless it is said below, a deep level stays put while those edges move, so its depth changes by that edge's shift.", "At a charge of 0, it has 3 Sb at 2.01 to 2.40 Å, where S had 3 Sb at 2.44 to 2.82 Å, and lies 0.7 Å off the site. At a charge of −2, it has 3 Sb at 2.10 to 2.32 Å, where S had 3 Sb at 2.44 to 2.82 Å, and lies 0.7 Å off the site.", "The last two electrons at a charge of −2 were also put into the perfect crystal, with their distortion, and relaxed as the defect was. Their level there is 0.77 eV above the valence-band top. The defect's own level can't be set directly against that, since its size correction puts the whole charge at the guest. With the guest and the pair corrected as two point charges instead, the defect binds each electron 0.13 eV more deeply than the perfect crystal does. The crystal may also hold a deeper pair of another kind, which wasn't sought.", "These further numbers aren't settled. A state at a charge of −1 isn't counted, since a carrier might trap itself more deeply. If it is counted, then by r²SCAN+rVV10's own states, at +2, 0, −1 and −2, the metastable (−1/−2) lies 0.28 eV above the valence-band top. A carrier in a wide orbital is counted from its band edge there, and moves with it from r²SCAN to HSE06. The energy of so spread an electron depends on the cell. At its one k-point, the perfect crystal's lowest empty level lies 0.49 eV above the conduction-band bottom.", "At a charge of −2 the last two electrons are bound hardly more deeply, if at all, than a pair that the perfect crystal holds by itself. So they may well be the host's, and that charge isn't counted. Whether a charge more negative than 0 is stable isn't known, since that turns on an energy that this method can't give.", "These numbers aren't settled, and are only for information. With the Fermi level at the valence-band top, the formation energy came out at 1.76 eV at a charge of −2. Counted from the valence-band top, the runs put the level (0/−2) at 0.64 eV.", "With the Fermi level at the valence-band top, the formation energy is 3.24 eV at a charge of +2. By these runs that charge is never stable, and in a larger cell the defect may not keep it.", "The remaining notes are on the crystal's structure and ground state.", "In r²SCAN+rVV10, a gap as narrow as this crystal's is often half the real one, or less."]}, "run_times": {"this_property": ["Our DFT code, r²SCAN single point, 2 runs (10 atoms): 4 s (36 k-points) and 11 s (180 k-points) on 4 vCPUs (AMD EPYC).", "Our DFT code, r²SCAN single point with band energies (10 atoms, 120 k-points, bands at 169 k-points): 8 s on 16 vCPUs (AMD EPYC).", "Our DFT code, r²SCAN single point with band energies, 4 runs (10 atoms): from 10 s (120 k-points, bands at 10 k-points) to 22 s (108 k-points, bands at 4 k-points) on 4 vCPUs, summing to 54 s.", "Our DFT code, HSE06 single point with band energies (10 atoms, 100 k-points, bands at 3 k-points): 41 min on 16 vCPUs (AMD EPYC).", "Our DFT code, r²SCAN DFPT Γ-point phonons, permittivity and Born charges with their ground state (10 atoms, 180 k-points, 288-point k-mesh for the field's response in a reduced basis): 28 min on 16 vCPUs (AMD EPYC).", "Our DFT code, r²SCAN DFPT Γ-point phonons with their ground state (10 atoms, 735 k-points): 35 min on 16 vCPUs (AMD EPYC).", "pydefect, finite-size charge corrections, 20 runs: 2 to 5 s each on 4 vCPUs, summing to 50 s.", "Its runs, timed or not, include those on the perfect crystal, and any on an element, but not those behind its hull of competing phases."]}}